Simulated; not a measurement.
{"formula": "Sb4Se3S3", "space_group": "Pmc2_1", "property": "electric field gradients and quadrupole couplings", "method": {"name": "r²SCAN+rVV10", "program": "dft", "known_error": "In our tests on 74 crystals, 83 quadrupole couplings of various elements lay typically 10% from the measured ones, and within 25% four times in five, though small ones can be far off."}, "notes": ["The gradients are for atoms at rest. Vzz is the tensor's principal value of largest size. A coupling is the size of eQVzz/h, for the isotope's tabulated quadrupole moment Q (Stone, IAEA, INDC(NDS)-0833, 2021). A site's number counts its element's sites in the structure's order.", "Spin–orbit coupling is left out, which can move the gradients at and beside Sb. In our tests it moved some heavy elements' by next to nothing, and Bi's in Bi₂Se₃ by over half.", "The remaining notes are on the crystal's structure and ground state.", "Without spin–orbit coupling, a narrow gap in r²SCAN+rVV10 of a compound of Sb, Te, Hg or Tl can be too wide as well as too narrow."], "caution": "Some of these results are doubtful; see the notes after them.", "structure": {"cell": {"a": 3.913, "b": 11.407, "c": 11.611}, "sites": [["Sb", "2a", 0, 0.0885, 0], ["Sb", "2a", 0, 0.2937, 0.3222], ["Sb", "2b", 0.5, 0.2098, 0.6225], ["Sb", "2b", 0.5, 0.4212, 0.9395], ["Se", "2a", 0, 0.049, 0.6869], ["Se", "2a", 0, 0.3815, 0.5285], ["Se", "2b", 0.5, 0.1233, 0.4152], ["S", "2a", 0, 0.3099, 0.8472], ["S", "2b", 0.5, 0.1968, 0.0932], ["S", "2b", 0.5, 0.4454, 0.2651]], "relaxed_in": "r²SCAN+rVV10", "starting_structure": "a calculated one from the Materials Project"}, "values": {"sites": {"Sb1": {"Vzz_1e21_V_per_m2": -15.1, "asymmetry": 0.26, "Vzz_axis": "at 61° to its shortest bond (to S)", "isotope": "121Sb", "quadrupole_coupling_size_MHz": 198, "highest_NQR_line_MHz": 58.7}, "Sb2": {"Vzz_1e21_V_per_m2": -20.4, "asymmetry": 0.02, "Vzz_axis": "towards a neighbouring Se", "isotope": "121Sb", "quadrupole_coupling_size_MHz": 268, "highest_NQR_line_MHz": 80.5}, "Sb3": {"Vzz_1e21_V_per_m2": -17.2, "asymmetry": 0.05, "Vzz_axis": "at 15° to its shortest bond (to Se)", "isotope": "121Sb", "quadrupole_coupling_size_MHz": 226, "highest_NQR_line_MHz": 67.6}, "Sb4": {"Vzz_1e21_V_per_m2": -14.9, "asymmetry": 0.37, "Vzz_axis": "at 42° to its shortest bond (to S)", "isotope": "121Sb", "quadrupole_coupling_size_MHz": 195, "highest_NQR_line_MHz": 57.0}, "Se1": {"Vzz_1e21_V_per_m2": 8.58, "asymmetry": 0.56}, "Se2": {"Vzz_1e21_V_per_m2": 17.3, "asymmetry": 0.88}, "Se3": {"Vzz_1e21_V_per_m2": 17.8, "asymmetry": 0.8}, "S1": {"Vzz_1e21_V_per_m2": -11.7, "asymmetry": 0.53, "isotope": "33S", "quadrupole_coupling_size_MHz": 19.7, "highest_NQR_line_MHz": 10.3}, "S2": {"Vzz_1e21_V_per_m2": -13.3, "asymmetry": 0.53, "isotope": "33S", "quadrupole_coupling_size_MHz": 22.2, "highest_NQR_line_MHz": 11.6}, "S3": {"Vzz_1e21_V_per_m2": -4.87, "asymmetry": 0.95, "isotope": "33S", "quadrupole_coupling_size_MHz": 8.17, "highest_NQR_line_MHz": 4.66}}}, "ground_state": {"method": "r²SCAN+rVV10", "program": "dft", "energy_above_hull_meV_per_atom": 7, "magnetic_order": "none"}, "notes_on_the_results": {"notes": ["By Löwdin's projections, Sb1's p orbital along the axis of Vzz holds 0.89 electrons, and the two across it 0.76 each on average; Sb2's p orbital along the axis of Vzz holds 0.90 electrons, and the two across it 0.77 each on average; Sb3's p orbital along the axis of Vzz holds 0.91 electrons, and the two across it 0.80 each on average. These counts move charge from anions to cations, so they compare only between sites with like neighbours, and to about 0.03 electron. In our tests an imbalance of under 0.2 electron followed the gradient poorly.", "Where the asymmetry is near 1, Vzz's sign and axis say little."]}, "run_times": {"this_property": ["r²SCAN+rVV10 single point with electric field gradients (20 atoms, 90 k-points): 21 s on 16 vCPUs (AMD EPYC).", "r²SCAN+rVV10 single point (20 atoms, 90 k-points): 68 s on 16 vCPUs (AMD EPYC).", "Together these used 24 vCPU-minutes."]}}